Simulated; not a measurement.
{"formula": "CrMoO3", "space_group": "R-3", "property": "effective masses", "method": {"name": "r²SCAN+U without spin–orbit coupling or phonons, as the bare bands' conductivity masses, averaged over each edge's carriers at 300 K", "program": "Our DFT code and BoltzTraP2 26.3.1"}, "notes": ["A carrier's mass is the harmonic mean over directions.", "The distance to the next band is the least at one k-point, among the states within 0.1 eV of the edge.", "The moments are held in their order, which a real crystal may have lost at 300 K. Another order, even of nearly the same energy, can halve or double a heavy mass.", "These masses can depend strongly on the U, and with the same U two codes differed by a quarter in one of our tests. Real carriers in such a crystal may hop as small polarons, which are left out.", "Coordinates of k are in the reciprocal axes of the conventional cell.", "The remaining notes are on the crystal's structure and ground state.", "In r²SCAN+U, our DFT code puts Mo₂O₃, of which our lists have no measured sample, 0.2 eV per Mo below a mixture of Mo and MoO₂, with the metal at its fitted energy. VASP, whose U acts on other orbitals, puts it 0.1 eV above. So the energy of a reaction in which trivalent Mo changes its valence is unsure by a few tenths of an eV per Mo, which can bear on the energy above the hull.", "The gap in r²SCAN+U may be too narrow, but a U on Mo or W can also open a gap in a crystal that is really a metal.", "r²SCAN+U can choose the wrong magnetic order, or give one to a crystal that really has none."], "caution": "Some of these results are doubtful; see the notes after them.", "structure": {"cell": {"a": 5.094, "c": 14.424}, "sites": [["Cr", "6c", 0, 0, 0.1552], ["Mo", "6c", 0, 0, 0.3468], ["O", "18f", 0.0118, 0.3138, 0.7553]], "relaxed_in": "r²SCAN+U (U = 1 eV on Cr and 2.7 eV on Mo)", "starting_structure": "a calculated one from the Open Quantum Materials Database"}, "values": {"electron_mass_mₑ": 4.2, "electron_masses_by_direction_mₑ": {"in the ab plane": 5.1, "along c": 3.1}, "electron_density_of_states_mass_mₑ": 6.2, "effective_density_of_conduction_states_at_300_K_per_cm3": 3.9e+20, "conduction_bottom_at": "near k = (0, 0, 0.92)", "distance_to_the_next_conduction_band_of_its_spin_eV": 0.0, "hole_mass_mₑ": 5.3, "hole_masses_by_direction_mₑ": {"in the ab plane": 5.4, "along c": 5.1}, "hole_density_of_states_mass_mₑ": 14, "effective_density_of_valence_states_at_300_K_per_cm3": 1.3e+21, "valence_top_at": "near k = (0.03, 0.28, 1.13)", "distance_to_the_next_valence_band_of_its_spin_eV": 0.14}, "ground_state": {"method": "r²SCAN+U", "program": "our DFT code", "energy_above_hull_meV_per_atom": 2, "magnetic_order": "antiferromagnetic"}, "notes_on_the_results": {"notes": ["HSE06 puts the valence top at zone-boundary point k = (0, 0, 1.5), so the holes' masses may differ from these.", "The remaining notes are on the crystal's structure and ground state.", "A U works against bonds between atoms of Mo or W, and favours moments in their place: in our tests with r²SCAN, it removed the pairs of MoO₂'s measured structure, and took the real La₂Mo₂O₇ from 9 to 67 meV per atom above the hull. Here such atoms have moments and lie near enough to bond, so those moments, the structure and any gap may be false, and the crystal may seem more stable than it is."], "on_the_method": {"known_error": "We have no test on magnets or on bands as narrow as its electrons' and holes', whose masses depend strongly on the functional and the U, and whose real carriers often hop as small polarons."}}, "run_times": {"this_property": ["Our DFT code, r²SCAN+U single point with band energies, 6 runs (10 atoms, 432 k-points, spin-polarised): from 10 s (bands at 1 k-point) to 29 s (bands at 320 k-points) on 16 vCPUs (AMD EPYC), summing to 1.8 min.", "BoltzTraP2, band interpolation and Boltzmann transport (10 atoms, 10 bands, 499 irreducible k-points): 12 s on 4 vCPUs (AMD EPYC).", "Together these used 29 vCPU-minutes."]}}